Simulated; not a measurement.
{"material": "amorphous SiO₂/largely crystalline HfO₂ with an oxide layer of 50% Ba and 50% Rb", "family": "dipole layers between amorphous silica and largely crystalline hafnia", "design": {"dopant": "Ba", "codopant": "Rb", "share": 50}, "added_cations_1e14_per_cm2": {"Ba": 3.63, "Rb": 3.63}, "method": "Learned potentials made this structure. NEP89 quenched the two films, and PET-MAD relaxed them, and then, with every mass set to 25 u, melted the middle of the stack at 5000 K, held it at 3200 K for 4.5 ps, cooled it to 1400 K in 9 ps and then to 100 K, and relaxed it. r²SCAN at 500 eV (PAW, Γ point, dipole correction) then relaxed it for up to 12 steps, towards 0.12 eV/Å. Atoms tagged 0 stayed where the potentials put them, and those tagged 2 moved as one body. The undoped stacks' and crystalline oxides' values were calculated beforehand in the DFT code, with the same PAW files. A threshold shift is the vacuum step of a blank, which is the same stack with a layer of HfO₂, less this stack's.", "check_against_measurements": "This method missed its check: for six elements, differences between mean shifts were 0.32 V off, where 0.25 was allowed and predicting no change gives 0.44. That supports a large change's direction, and not its size. The other quantities are unchecked. No measured shift was compared for Ba. No measured shift was compared for Rb.", "limits": "There is no silicon channel, gate metal or fixed charge, and the layer was put at the interface by hand. The potentials have no explicit long-range electrostatics. PET-MAD's energies favour large dipoles more than r²SCAN's do, so it probably exaggerates differences between layers. The slab's free faces can set its gap. The melt's height is fixed by an assumed volume for each oxide, which the added thickness mostly repeats.", "note": "This is one small glass. Its step scatters from glass to glass by 0.6 to 1.2 V, depending on the layer, so only the mean of many is a prediction. A state's shares are as the DFT code divides it among the atoms, and another division would give other shares.", "zero_of_the_shifts": "The blank only adds HfO₂ to HfO₂, which should shift nothing, yet its vacuum step lies 0.26 ± 0.05 V from that of the stack with no layer, for an unknown cause. So the zero of these shifts is unsure by about that much, and those from the blank were mostly more negative than the measured ones.", "threshold_shift_of_all_cells_V": {"mean": -1.64, "standard_error": 0.106, "cells": 126, "mean_from_the_stack_with_no_layer": -1.378}, "r2SCAN": {"vacuum_step_hafnia_less_silica_eV": 3.631, "slab_gap_eV": 0.386, "highest_filled_state_shares": {"Si": 0.0, "O": 0.92, "Hf": 0.04, "Ba": 0.03, "Rb": 0.01}, "lowest_empty_state_shares": {"Si": 0.24, "O": 0.66, "Hf": 0.0, "Ba": 0.1, "Rb": 0.0}, "threshold_shift_V": -5.497, "largest_force_left_eV_per_angstrom": 0.114, "dopants": {"Ba": {"effective_coordination_number": 3.82, "oxygen_bond_angstrom": 2.521, "share_of_its_oxygens_on_Si": 0.53, "share_of_its_oxygens_on_Hf": 0.47}, "Rb": {"effective_coordination_number": 4.29, "oxygen_bond_angstrom": 2.812, "share_of_its_oxygens_on_Si": 0.35, "share_of_its_oxygens_on_Hf": 0.65}}, "Si_O_Si_bridges": 47, "oxygens_on_one_Si": 3, "O_O_bonds": 0}, "structure_from_the_learned_potentials": {"cell_angstrom": [10.5, 10.5, 30.0], "elements": "Si O O O O Si O Si O O O O O O O O Si O O O O Si Si O Si Si Si Si O O O O O O O O O Si O O O Si Si O O O Si O Si Si Si Si O O Si O O O O O O O Si Si O O Si Si O Si O O O O O O O Hf O O O O O O Hf Hf Hf Hf Hf Hf Hf O O Hf Hf Hf Hf Hf Hf Hf Hf Hf Hf O O O O O Hf O O O Hf O O Hf O O O O O O O O O O O O O Hf O O Hf O O O O O Hf O O O O O O O Ba O Rb Rb Rb Ba Ba O O Ba Rb O", "tags": "00000110011001011111111110001000100000011011111001110100100101001111111022111212111212111222212111111221221221112122111222122212221122221112211211111111111111", "positions_angstrom": [[9.438, 1.567, 7.515], [3.667, 6.087, 7.674], [10.252, 8.343, 5.894], [7.912, 2.169, 7.668], [0.241, 3.894, 8.796], [0.907, 7.241, 11.732], [5.366, 2.801, 11.425], [0.986, 3.529, 7.423], [6.335, 0.138, 7.429], [7.095, 6.024, 12.234], [4.666, 0.186, 10.915], [3.45, 8.221, 9.198], [4.907, 9.695, 5.537], [1.458, 2.146, 10.912], [9.073, 8.654, 8.394], [0.574, 3.515, 13.018], [9.972, 4.649, 12.603], [7.175, 0.811, 11.709], [1.16, 5.926, 10.495], [3.167, 2.848, 12.929], [0.847, 8.747, 12.768], [4.046, 6.628, 11.3], [7.567, 10.383, 13.034], [0.102, 6.156, 12.784], [10.467, 5.14, 9.802], [6.342, 1.71, 7.784], [2.511, 9.424, 8.607], [1.383, 8.343, 6.098], [9.198, 10.407, 13.442], [2.467, 2.821, 7.545], [5.47, 8.047, 7.478], [5.261, 2.635, 6.968], [5.744, 4.071, 13.548], [9.355, 0.16, 6.734], [1.267, 4.969, 6.748], [10.402, 2.577, 6.659], [9.43, 6.233, 9.134], [3.481, 10.419, 5.949], [10.253, 1.352, 8.909], [1.811, 10.322, 9.713], [4.91, 6.35, 9.829], [2.72, 5.62, 6.428], [4.535, 3.677, 12.493], [9.547, 4.444, 11.009], [6.178, 1.893, 9.387], [2.635, 7.322, 11.736], [1.624, 2.36, 12.528], [7.583, 8.795, 6.149], [6.082, 9.27, 6.614], [5.781, 1.246, 10.89], [6.81, 7.584, 11.785], [9.09, 7.719, 9.687], [2.229, 6.995, 5.664], [10.23, 0.195, 11.179], [9.071, 9.065, 6.805], [2.196, 9.582, 5.379], [1.23, 0.89, 13.203], [1.453, 8.596, 7.704], [3.56, 4.339, 5.761], [7.557, 7.65, 10.321], [3.37, 10.364, 7.59], [10.23, 7.994, 10.777], [4.518, 7.212, 8.487], [3.714, 2.834, 6.448], [6.705, 0.215, 14.309], [8.563, 4.33, 13.392], [0.122, 10.203, 12.672], [7.086, 5.104, 13.631], [4.069, 5.106, 11.873], [0.702, 0.915, 10.127], [7.388, 8.751, 12.697], [3.457, 1.497, 5.518], [0.369, 9.873, 22.594], [3.873, 2.099, 22.803], [5.588, 7.333, 17.269], [2.112, 8.733, 20.986], [4.003, 6.222, 19.028], [7.372, 0.626, 24.183], [5.605, 3.426, 20.901], [7.368, 9.872, 22.596], [3.768, 3.536, 18.956], [5.634, 5.952, 20.797], [10.422, 6.222, 19.343], [5.62, 7.033, 24.614], [7.243, 4.714, 20.458], [3.871, 0.625, 24.182], [9.157, 2.193, 18.938], [7.361, 10.213, 20.396], [2.157, 7.39, 19.086], [2.12, 8.464, 23.079], [9.121, 3.217, 23.099], [9.118, 4.591, 24.568], [2.121, 1.776, 24.618], [9.132, 7.719, 18.978], [5.62, 8.463, 23.079], [0.404, 10.101, 20.472], [2.141, 2.15, 19.412], [5.572, 2.195, 18.98], [5.693, 7.447, 19.274], [3.903, 4.857, 20.503], [3.846, 10.078, 20.478], [7.369, 5.883, 24.193], [3.87, 5.884, 24.193], [5.622, 8.743, 20.954], [9.119, 7.032, 24.614], [5.619, 9.838, 24.546], [9.265, 7.786, 17.047], [2.118, 4.591, 24.568], [5.621, 3.215, 23.1], [2.126, 0.766, 20.873], [0.528, 0.988, 18.886], [5.586, 0.733, 20.541], [0.37, 5.882, 24.192], [9.138, 8.738, 20.902], [3.868, 4.623, 22.614], [0.371, 0.626, 24.182], [0.533, 3.5, 18.938], [7.303, 8.879, 18.885], [0.512, 8.788, 18.942], [0.369, 4.624, 22.612], [5.62, 4.591, 24.567], [7.37, 4.625, 22.613], [2.135, 5.941, 20.604], [0.37, 2.102, 22.803], [9.123, 9.836, 24.547], [2.119, 7.032, 24.612], [5.333, 2.25, 17.026], [3.87, 7.347, 22.797], [0.369, 7.346, 22.795], [9.12, 8.462, 23.079], [9.143, 0.785, 20.56], [7.365, 1.053, 18.766], [2.122, 3.215, 23.099], [9.121, 1.775, 24.621], [7.37, 7.346, 22.796], [7.372, 2.101, 22.804], [7.298, 3.547, 18.835], [7.618, 6.345, 19.337], [0.479, 4.739, 20.49], [5.623, 1.776, 24.621], [2.121, 9.838, 24.547], [2.142, 3.438, 21.015], [9.11, 3.755, 20.87], [3.865, 9.872, 22.594], [2.089, 6.779, 17.254], [3.706, 0.959, 18.871], [7.319, 2.429, 15.788], [7.024, 5.811, 15.002], [0.251, 10.11, 16.55], [10.38, 5.235, 16.661], [4.325, 10.052, 16.744], [7.289, 8.259, 15.887], [7.043, 4.432, 9.929], [3.82, 8.721, 19.002], [9.343, 2.15, 17.02], [4.158, 5.347, 16.768], [3.687, 9.728, 13.1], [5.176, 7.648, 11.92]]}, "structure_after_r2SCAN": {"cell_angstrom": [10.5, 10.5, 30.0], "elements": "Si O O O O Si O Si O O O O O O O O Si O O O O Si Si O Si Si Si Si O O O O O O O O O Si O O O Si Si O O O Si O Si Si Si Si O O Si O O O O O O O Si Si O O Si Si O Si O O O O O O O Hf O O O O O O Hf Hf Hf Hf Hf Hf Hf O O Hf Hf Hf Hf Hf Hf Hf Hf Hf Hf O O O O O Hf O O O Hf O O Hf O O O O O O O O O O O O O Hf O O Hf O O O O O Hf O O O O O O O Ba O Rb Rb Rb Ba Ba O O Ba Rb O", "tags": "00000110011001011111111110001000100000011011111001110100100101001111111022111212111212111222212111111221221221112122111222122212221122221112211211111111111111", "positions_angstrom": [[9.438, 1.567, 7.515], [3.667, 6.087, 7.674], [10.252, 8.343, 5.894], [7.912, 2.169, 7.668], [0.241, 3.894, 8.796], [0.984, 7.286, 11.72], [5.445, 2.79, 11.463], [0.986, 3.529, 7.423], [6.335, 0.138, 7.429], [7.197, 6.08, 12.278], [4.703, 0.189, 10.982], [3.45, 8.221, 9.198], [4.907, 9.695, 5.537], [1.509, 2.18, 10.886], [9.073, 8.654, 8.394], [0.679, 3.555, 12.996], [10.068, 4.693, 12.637], [7.26, 0.819, 11.68], [1.223, 5.976, 10.412], [3.25, 2.882, 12.916], [0.929, 8.781, 12.704], [4.133, 6.64, 11.33], [7.641, 10.452, 13.083], [0.212, 6.19, 12.75], [10.507, 5.165, 9.807], [6.342, 1.71, 7.784], [2.511, 9.424, 8.607], [1.383, 8.343, 6.098], [9.278, 10.448, 13.445], [2.467, 2.821, 7.545], [5.47, 8.047, 7.478], [5.261, 2.635, 6.968], [5.88, 4.114, 13.548], [9.355, 0.16, 6.734], [1.267, 4.969, 6.748], [10.402, 2.577, 6.659], [9.43, 6.233, 9.134], [3.481, 10.419, 5.949], [10.253, 1.352, 8.909], [1.819, 10.356, 9.674], [4.951, 6.373, 9.816], [2.72, 5.62, 6.428], [4.648, 3.693, 12.548], [9.635, 4.473, 11.034], [6.164, 1.874, 9.381], [2.708, 7.303, 11.732], [1.711, 2.391, 12.514], [7.583, 8.795, 6.149], [6.082, 9.27, 6.614], [5.833, 1.235, 10.934], [6.888, 7.634, 11.847], [9.12, 7.723, 9.706], [2.229, 6.995, 5.664], [10.276, 0.223, 11.186], [9.071, 9.065, 6.805], [2.196, 9.582, 5.379], [1.32, 0.92, 13.166], [1.453, 8.596, 7.704], [3.56, 4.339, 5.761], [7.61, 7.688, 10.357], [3.37, 10.364, 7.59], [10.304, 8.018, 10.729], [4.518, 7.212, 8.487], [3.714, 2.834, 6.448], [6.75, 0.354, 14.302], [8.673, 4.404, 13.43], [0.196, 10.239, 12.683], [7.199, 5.177, 13.71], [4.204, 5.11, 11.866], [0.725, 0.949, 10.138], [7.448, 8.822, 12.722], [3.457, 1.497, 5.518], [0.31, 10.038, 22.873], [3.814, 2.264, 23.081], [5.526, 7.4, 17.505], [2.054, 8.885, 21.23], [3.923, 6.383, 19.317], [7.313, 0.792, 24.462], [5.541, 3.577, 21.146], [7.309, 10.038, 22.875], [3.7, 3.699, 19.22], [5.572, 6.104, 21.056], [10.351, 6.389, 19.647], [5.561, 7.198, 24.893], [7.178, 4.859, 20.735], [3.812, 0.79, 24.461], [9.103, 2.359, 19.273], [7.296, 10.347, 20.67], [2.089, 7.558, 19.396], [2.061, 8.629, 23.358], [9.062, 3.382, 23.377], [9.06, 4.756, 24.847], [2.062, 1.942, 24.897], [9.065, 7.878, 19.268], [5.562, 8.628, 23.357], [0.341, 10.259, 20.766], [2.078, 2.304, 19.713], [5.502, 2.336, 19.292], [5.635, 7.576, 19.558], [3.834, 5.006, 20.796], [3.782, 10.224, 20.767], [7.31, 6.048, 24.472], [3.811, 6.049, 24.472], [5.574, 8.89, 21.199], [9.06, 7.197, 24.893], [5.56, 10.003, 24.824], [9.19, 7.919, 17.306], [2.059, 4.756, 24.846], [5.562, 3.38, 23.378], [2.065, 0.922, 21.159], [0.456, 1.153, 19.185], [5.527, 0.885, 20.813], [0.311, 6.048, 24.471], [9.057, 8.898, 21.146], [3.809, 4.788, 22.892], [0.312, 0.792, 24.461], [0.497, 3.672, 19.214], [7.225, 9.028, 19.104], [0.436, 8.954, 19.216], [0.31, 4.79, 22.891], [5.561, 4.757, 24.846], [7.312, 4.79, 22.891], [2.07, 6.103, 20.883], [0.312, 2.267, 23.082], [9.064, 10.001, 24.826], [2.06, 7.198, 24.891], [5.232, 2.363, 17.298], [3.811, 7.512, 23.076], [0.31, 7.511, 23.074], [9.062, 8.627, 23.358], [9.069, 0.944, 20.838], [7.309, 1.212, 19.033], [2.063, 3.381, 23.378], [9.062, 1.94, 24.899], [7.311, 7.511, 23.075], [7.313, 2.266, 23.083], [7.207, 3.718, 19.071], [7.57, 6.499, 19.631], [0.422, 4.898, 20.786], [5.564, 1.941, 24.9], [2.062, 10.003, 24.826], [2.089, 3.608, 21.287], [9.049, 3.882, 21.096], [3.806, 10.037, 22.873], [2.014, 6.974, 17.52], [3.641, 1.108, 19.156], [7.253, 2.58, 16.185], [7.11, 5.968, 15.022], [0.18, 10.268, 16.9], [10.279, 5.363, 17.041], [4.215, 10.178, 17.069], [7.211, 8.402, 16.233], [7.093, 4.438, 10.111], [3.77, 8.872, 19.267], [9.296, 2.337, 17.324], [3.991, 5.438, 17.126], [3.87, 9.754, 13.357], [5.252, 7.67, 11.922]]}, "run_times": ["melt and quench of 2 cells with the learned potential PET-MAD, 64 runs (158 atoms): 2,030 to 7,822 s each on 4 vCPUs (AMD EPYC, Intel Xeon).", "r²SCAN relaxation, 126 runs (158 atoms): 132 to 1,208 s each on 16 vCPUs (AMD EPYC, Intel Xeon).", "HSE06 single point, 4 runs (158 atoms): 403 to 913 s each on 16 vCPUs (AMD EPYC, Intel Xeon)."]}